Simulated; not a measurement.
{"formula": "NaLi2NpO4", "space_group": "I-4m2", "property": "orbital make-up of the electronic states", "method": {"name": "r²SCAN+U (U = 1 eV on Np), with Löwdin's projections of the states", "program": "dft", "known_error": "We haven't tested it with a U on an f shell, and without a U another choice of orbitals often changes a share by 10 to 60% of itself, and typically moves a centre by 0.1 eV, or by 0.3 for an early metal's d and 0.7 for a metal's p."}, "notes": ["The DFT code projects the states on free atoms' orbitals, made orthogonal by Löwdin's method, and our own script averages over energy, so counts and shares are approximate.", "A shell's centre is the mean energy of the middle 80% of its filled states, over all its element's atoms, and its marks are the means around their 10% and 90% points. Its count includes its share of the bonds, so a formally empty shell has one too.", "What a shell has below the lowest energy that is counted, as in the 2s bands of N, O and F, is left out, so its count can be short.", "Energies are from the valence-band top, and states are counted down to −12 eV. A shell may have gaps between its marks, so its centre is a mean and needn't be a level. Weight in a distant band can pull a mark far out, and the centre too.", "The U lowers the filled states of the shell that it acts on and raises the empty ones, so these figures depend on its size.", "In reality the 5f states of Np are much changed by spin–orbit coupling and by correlation, which are left out, so their figures are only a rough guide.", "The shares of the highest filled and the lowest empty state are means over any states that are degenerate with them. Those within 0.3 eV can differ, since a flatter band nearby can outweigh that state.", "The rest of the states lies in shells that aren't named, such as most elements' outer s, or in no orbital, as between the atoms. Most metals' empty p shells aren't projected on, so their neighbours' counts and shares take in part of that weight.", "The d shell of Np is wide enough to take in part of the neighbours' states, so its weight in the filled states can be too high.", "The remaining notes are on the crystal's structure and ground state.", "The ground state's moments on neptunium are the spins alone, without the orbital moments that spin–orbit coupling brings. The real moments on neptunium, and their order, may be quite different, or they may vanish.", "With spin–orbit coupling a gap in r²SCAN+U is usually too narrow, so it needn't be nearer the real one than the gap without.", "r²SCAN+U can choose the wrong magnetic order, or give one to a crystal that really has none."], "caution": "The crystal's structure or ground state is in some doubt; see the notes after the results.", "values": {"filled_shells": {"Np 6d": {"electrons_per_atom": 1.7, "centre_eV": -4.07, "lower_mark_eV": -4.8, "upper_mark_eV": -3.0}, "Np 5f": {"electrons_per_atom": 3.7, "centre_eV": -1.6, "lower_mark_eV": -3.4, "upper_mark_eV": -0.1}, "O 2p": {"electrons_per_atom": 4.8, "centre_eV": -3.05, "lower_mark_eV": -4.4, "upper_mark_eV": -1.8}}, "shares_within_0.3_eV_of_the_valence_band_top_percent": {"Np 5f": 77, "O 2p": 20, "Np 6d": 1, "the rest": 2}, "shares_within_0.3_eV_of_the_conduction_band_bottom_percent": {"Np 5f": 91, "O 2p": 7, "Np 6d": 1, "the rest": 2}, "shares_of_the_highest_filled_state_percent": {"Np 5f": 72, "O 2p": 25, "the rest": 3}, "shares_of_the_lowest_empty_state_percent": {"Np 5f": 96, "O 2p": 2, "the rest": 2}}, "structure": {"cell": {"a": 4.541, "c": 8.877}, "sites": [["Na", "2a", 0, 0, 0], ["Li", "2b", 0, 0, 0.5], ["Li", "2c", 0, 0.5, 0.25], ["Np", "2d", 0, 0.5, 0.75], ["O", "4e", 0, 0, 0.2625], ["O", "4f", 0, 0.5, 0.5285]], "relaxed_in": "r²SCAN+U (U = 1 eV on Np)", "starting_structure": "a calculated one from the Alexandria database"}, "ground_state": {"method": "r²SCAN+U", "program": "dft", "energy_above_hull_meV_per_atom": 41, "magnetic_order": "antiferromagnetic"}, "notes_on_the_results": {"notes": ["The remaining notes are on the crystal's structure and ground state.", "An order of the f orbitals strains the crystal by up to 0.5% and shifts atoms by up to 0.05 Å, which is averaged out in the structure that is given.", "The electrons with a U may settle in several states, and this is the lowest that a search found in this cell."]}, "run_times": {"this_property": ["r²SCAN+U single point with density of states (16 atoms, 100 k-points, 1,089-point k-mesh for the density of states, spin-polarised): 3.0 min on 16 vCPUs (Intel Xeon)."]}}